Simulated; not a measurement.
{"formula": "Nb2Pd9Zn", "space_group": "P4/mmm", "property": "Bader charges", "method": {"name": "r²SCAN, with Bader's analysis of the density", "program": "our DFT code", "known_error": "In our tests on over 100 crystals, our DFT code's and VASP's mean charges of an element differed by 0.01 e in the median, and by about 0.3 e at most, in perchlorates, where our DFT code's match a calculation with all the electrons."}, "notes": ["Sites are numbered by element in the order of the structure's list, and are given only where an element's atoms differ by 0.05 e or more.", "A Bader charge is not an oxidation state: in a salt it's usually smaller, and in an alloy it also counts how the atoms share the space.", "Our own script averages the atoms' charges, and gives any maximum of the density on a bond between two like atoms of a non-metal or metalloid to those atoms.", "Electrons between the atoms, as in an electride, count as an atom's unless the density has a maximum there."], "values": {"mean_charges_e": {"Nb": 1.52, "Pd": -0.39, "Zn": 0.51}, "charges_of_unlike_sites_e": {"Pd1": -0.25, "Pd2": -0.46, "Pd3": -0.47, "Pd4": -0.36}, "mean_basin_volumes_Å3": {"Nb": 12.7, "Pd": 15.9, "Zn": 11.8}}, "structure": {"cell": {"a": 3.92, "c": 11.748}, "sites": [["Nb", "2g", 0, 0, 0.3245], ["Pd", "1c", 0.5, 0.5, 0], ["Pd", "2e", 0, 0.5, 0.5], ["Pd", "2h", 0.5, 0.5, 0.3356], ["Pd", "4i", 0, 0.5, 0.1683], ["Zn", "1a", 0, 0, 0]], "relaxed_in": "r²SCAN", "starting_structure": "a calculated one from the Alexandria database"}, "ground_state": {"method": "r²SCAN", "program": "our DFT code", "energy_above_hull_meV_per_atom": 16, "magnetic_order": "none"}, "run_times": {"this_property": ["Our DFT code, r²SCAN single point with Bader charges (12 atoms, 486 k-points): 43 s on 4 vCPUs (AMD EPYC)."]}}